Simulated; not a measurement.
{"formula": "C12H10CdN6O3", "space_group": "P-1", "property": "relaxed structure and formation energy", "method": {"name": "r²SCAN+rVV10", "program": "dft", "known_error": "On molecular and organic crystals with hydrogen in our tests, none with a Hubbard U, it put 14 formation energies 0.1 eV per atom below their measured enthalpies, and made volumes 5% too small, on average. Its competing phases and elements may have used any of our builds. Put on one zero, their energies agreed within 0.13 meV per atom in nine of ten, but about one magnetic run in fifty ended in another state."}, "notes": ["The hull is built from a list of measured and predicted phases of these elements, in the same method. Most of those were relaxed by a learned potential and then loosely by DFT, which in a few left the potential's cell as it was.", "The formation energy leaves out zero-point energy, which matters with so much hydrogen.", "The cohesive energy is relative to free atoms, and not to free molecules.", "An organic compound can lie far above the hull and still keep, since its bonds change only over high barriers.", "The groups are judged by their atoms' distances, and leave out bonds to metals.", "A label such as C1 counts that element's sites, in the structure's order.", "The formation energy is relative to hcp Cd, graphite, O₂ molecules, N₂ molecules and H₂ molecules.", "Our list of phases has no other structure of this formula, so none was compared.", "In a crystal of molecules, the gap in r²SCAN+rVV10 was typically 35 to 45% narrower than by G₀W₀ in our tests."], "values": {"formation_energy_eV_per_atom": -0.195, "energy_above_hull_meV_per_atom": 211, "cohesive_energy_eV_per_atom": 5.02, "band_gap_eV": 3.32, "gap_is_direct": false, "least_direct_gap_eV": 3.39, "density_g_per_cm3": 2.08, "volume_Å3_per_atom": 9.96, "magnetic_order": "none", "covalent_groups_of_non_metals_per_formula_unit": {"C10H8N2": 1, "C2N4O2": 1, "H2O": 1}, "dimensions_of_bonding": 0, "is_polar": false, "nearest_neighbours_Å": {"O–H": 0.99, "C–H": 1.08, "C–O": 1.26, "N–N": 1.32, "C–N": 1.33, "Cd–N": 2.3}, "neighbours": {"Cd": "4 N at 2.30 to 2.37 Å and 2 O at 2.32 and 2.35 Å [CdN₄O₂ octahedron, angles 71 to 108°]", "C1, C3, C5, C9, C11 and C12": "1 H at 1.08 to 1.09 Å and 2 C at 1.38 to 1.40 Å (C–C–C 118 to 120°)", "C2 and C6": "1 N at 1.34 Å and 2 C at 1.39 to 1.48 Å", "C4 and C10": "1 H at 1.08 to 1.09 Å, 1 N at 1.33 Å and 1 C at 1.38 to 1.39 Å (N–C–C 122 to 123°)", "C7": "2 O at 1.26 Å (125° apart) and 1 C at 1.49 Å", "C8": "2 N at 1.33 and 1.34 Å (111° apart) and 1 C at 1.49 Å", "O1": "1 C at 1.26 Å and 1 Cd at 2.35 Å (C–O–Cd 117°)", "O2": "2 H at 0.99 Å (102° apart) and 1 Cd at 2.32 Å", "O3": "1 C at 1.26 Å", "N1 and N4": "2 C at 1.33 to 1.34 Å (120° apart) and 1 Cd at 2.30 to 2.37 Å", "N2": "1 N at 1.33 Å, 1 C at 1.33 Å (N–N–C 105°) and 1 Cd at 2.33 Å", "N3": "2 N at 1.32 and 1.33 Å (110° apart) and 1 Cd at 2.32 Å", "N5": "2 N at 1.32 and 1.33 Å (109° apart)", "N6": "1 N at 1.33 Å and 1 C at 1.34 Å (N–N–C 105°)", "H1, H2, H3, H4, H6, H8, H9 and H10": "1 C at 1.08 to 1.09 Å", "H5 and H7": "1 O at 0.99 Å, facing 1 O at 1.78 to 1.80 Å (O–H···O 154 to 161°)"}, "lowest_mixture_of_other_formulas": [{"formula": "NH4CH2O2N", "space_group": "Ibam", "share_of_atoms": 0.344, "formation_energy_eV_per_atom": -0.731, "structure_is_from": "the Materials Project"}, {"formula": "C3H6N6", "space_group": "P2_1/c", "share_of_atoms": 0.312, "formation_energy_eV_per_atom": -0.23}, {"formula": "C", "share_of_atoms": 0.281}, {"formula": "CdO", "space_group": "Fm-3m", "share_of_atoms": 0.062, "formation_energy_eV_per_atom": -1.313, "structure_is_from": "the Materials Project"}], "energy_above_that_mixture_meV_per_atom": 211}, "structure": {"cell": {"a": 7.442, "b": 9.552, "c": 9.605, "alpha": 76.76, "beta": 90.02, "gamma": 74.07}, "sites": [["Cd", "2i", 0.0953, 0.267, 0.1304], ["C", "2i", 0.0361, 0.2064, 0.6096], ["C", "2i", 0.0748, 0.1931, 0.4703], ["C", "2i", 0.1002, 0.6691, 0.3712], ["C", "2i", 0.1482, 0.5815, 0.6253], ["C", "2i", 0.1966, 0.5622, 0.49], ["C", "2i", 0.2153, 0.0606, 0.4426], ["C", "2i", 0.2547, 0.8268, 0.9502], ["C", "2i", 0.2908, 0.6673, 0.0303], ["C", "2i", 0.2951, 0.9337, 0.552], ["C", "2i", 0.3858, 0.9495, 0.2756], ["C", "2i", 0.4254, 0.8127, 0.5195], ["C", "2i", 0.471, 0.82, 0.3784], ["O", "2i", 0.1001, 0.8865, 0.8784], ["O", "2i", 0.259, 0.1945, 0.9409], ["O", "2i", 0.3785, 0.8914, 0.9597], ["N", "2i", 0.0146, 0.7, 0.6443], ["N", "2i", 0.1728, 0.5881, 0.0146], ["N", "2i", 0.2426, 0.4556, 0.1049], ["N", "2i", 0.2626, 0.0667, 0.3071], ["N", "2i", 0.3975, 0.4543, 0.1731], ["N", "2i", 0.4309, 0.5866, 0.1279], ["H", "2i", 0.1088, 0.1211, 0.702], ["H", "2i", 0.1303, 0.6568, 0.2639], ["H", "2i", 0.2184, 0.5005, 0.722], ["H", "2i", 0.2547, 0.928, 0.661], ["H", "2i", 0.2754, 0.0892, 0.9386], ["H", "2i", 0.3061, 0.4654, 0.4774], ["H", "2i", 0.3886, 0.1941, 0.9624], ["H", "2i", 0.4168, 0.9606, 0.1645], ["H", "2i", 0.4311, 0.2712, 0.6549], ["H", "2i", 0.4879, 0.7149, 0.6055]], "relaxed_in": "r²SCAN+rVV10", "before_relaxation": {"source": "a measured one from the Crystallography Open Database", "space_group": "P-1", "cell": {"a": 7.522, "b": 9.637, "c": 9.733, "alpha": 75.63, "beta": 89.69, "gamma": 74.46}, "sites": [["Cd", "2i", 0.0903, 0.2678, 0.1307], ["C", "2i", 0.0307, 0.2072, 0.6038], ["C", "2i", 0.0707, 0.1951, 0.4671], ["C", "2i", 0.1035, 0.6695, 0.3791], ["C", "2i", 0.1479, 0.581, 0.6307], ["C", "2i", 0.196, 0.5634, 0.4971], ["C", "2i", 0.2125, 0.0632, 0.4411], ["C", "2i", 0.2527, 0.8265, 0.9521], ["C", "2i", 0.2862, 0.6654, 0.033], ["C", "2i", 0.292, 0.9381, 0.5508], ["C", "2i", 0.3805, 0.9538, 0.2782], ["C", "2i", 0.4223, 0.8183, 0.5214], ["C", "2i", 0.4655, 0.8272, 0.3812], ["O", "2i", 0.1019, 0.8838, 0.878], ["O", "2i", 0.2568, 0.1964, 0.9472], ["O", "2i", 0.3715, 0.8914, 0.9648], ["N", "2i", 0.015, 0.6995, 0.6484], ["N", "2i", 0.1687, 0.589, 0.0152], ["N", "2i", 0.236, 0.454, 0.105], ["N", "2i", 0.2571, 0.0714, 0.3062], ["N", "2i", 0.3896, 0.4514, 0.1726], ["N", "2i", 0.4234, 0.5835, 0.1289], ["H", "2i", 0.0944, 0.1321, 0.6842], ["H", "2i", 0.1316, 0.6582, 0.2866], ["H", "2i", 0.2106, 0.5072, 0.7123], ["H", "2i", 0.2573, 0.9345, 0.6454], ["H", "2i", 0.266, 0.112, 0.937], ["H", "2i", 0.2911, 0.4795, 0.4872], ["H", "2i", 0.351, 0.212, 0.969], ["H", "2i", 0.4304, 0.977, 0.1827], ["H", "2i", 0.4474, 0.2532, 0.6432], ["H", "2i", 0.4804, 0.7328, 0.5951]]}}, "measured": ["Measured at 173 K: a = 7.522 Å, b = 9.637 Å, c = 9.733 Å, α = 75.63°, β = 89.69° and γ = 74.46° (Sun et al., Acta Crystallographica E, 2010; COD 2226981). The relaxed volume is 3.0% smaller. In the measured cell, the relaxed fractional coordinates put every atom but H within 0.09 Å of its measured place, and every H within 0.31 Å. A measured place of H is often rough, above all where it was found with X-rays, which hardly see H and put it too near the atom that it is bonded to."], "notes_on_the_results": {"notes": ["DFT reaches this structure both by itself and after a learned potential has taken the relaxation's first steps. No distortion of lower symmetry was looked for, except any that an order of spins or orbitals brings, so the crystal may be unstable against one.", "The strongest bonds, judged by their lengths, form separate Cd₂C₂₄O₆N₁₂H₂₀ groups, and the shortest contact between those is O–H at 1.78 Å. Between atoms other than H it is O–O at 2.70 Å.", "No moments survive from a start with parallel spins.", "The band gap is indirect, from Γ to the zone-boundary point k = (0.5, 0, 0). The least direct gap lies at a point near k = (0.41, −0.2, 0.33). Here k is in the reciprocal axes of the conventional cell."]}, "run_times": {"relaxation_and_ground_state": ["The learned potential PET-MAD, first guess at the structure, which DFT may not use (64 atoms): 54 s on 4 vCPUs (AMD EPYC).", "r²SCAN+rVV10 single point, 2 runs (64 atoms, 18 k-points, spin-polarised): 14 to 22 s each on 16 vCPUs.", "r²SCAN+rVV10 relaxation, 3 runs (64 atoms): from 19 s (60 k-points, 2 steps) to 91 s (18 k-points, 14 steps) on 16 vCPUs, summing to 3.0 min.", "r²SCAN+rVV10 single point with band energies, 3 runs (64 atoms, 18 k-points): from 19 s (bands at 15 k-points) to 53 s (bands at 79 k-points) on 16 vCPUs (Intel Xeon), summing to 1.9 min.", "Together these used 90 vCPU-minutes."]}}